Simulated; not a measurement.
{"material": "amorphous Hf₉₀Ti₁₀ oxide", "family": "optical oxide films and glasses", "design": {"base": "Hf", "second": "Ti", "second_percent": 10, "third": null, "third_percent": 0, "fourth": null, "fourth_percent": 0}, "nominal_atomic_percent": {"Hf": 30.0, "O": 66.67, "Ti": 3.33}, "method": "One cell of this glass, which learned potentials quenched from the melt and DFT then relaxed. One cell's values scatter about the glass's. Springs kept the hot anions from pairing. So fast a quench leaves more disorder than a real glass has, and the composition may really crystallise or unmix. VASP then calculated the cells in r²SCAN+rVV10 at one k-point, without spin. A cell counts as relaxed if no force is over 0.15 eV/Å. A learned potential proposes how the ions follow a strain or a field, and directions in which it slides are pinned. That can leave one cell's modulus a fifth too high. The moduli are Voigt's averages, an upper bound. Neighbours are counted within 1.32 times the cation's usual distance to its three nearest anions, and their means are over the cations. The mean bond length averages each kind of bond's median. The formation energy is from the elements' crystals and molecules, whose runs had their own cutoff and k-meshes, with no correction. The electrons' responses are plain r²SCAN's. The spectrum is of independent electrons on a finer mesh, with the empty bands raised by HSE06's shift. Tauc's line is fitted where α is 30,000 to 200,000 per cm, and no gap is given where it ends well below the cells' lowest transitions. The index is at 633 nm, from ε∞ in a finite field, with that spectrum's dispersion.", "check_against_measurements": {"summary": "Against measurements on dense films and bulk glasses of oxides and oxynitrides, this method's mean error, and its root-mean-square error in a change, were: density 1% low and 5% (45 cases); Young's modulus 18% low and 21% (29 cases); index 1% high and 3% (34 cases); dielectric constant κ 3% low and 37% (76 cases); Tauc gap 13% low and 23% (31 cases, and 1 with no value). Over amorphous materials of all sorts, they were 1% high and 2% for 50 bond lengths, and 1% high and 13% for 53 coordination numbers. No formation energy or thermal conductivity was compared.", "properties": {"density": {"bar": "met", "least_change_taken_as_resolved": "12%"}, "Young's modulus": {"bar": "missed, with an error in a change of 21% (23% among films), against a bar of 11% and 64% for predicting no change", "least_change_taken_as_resolved": "26%"}, "refractive index": {"bar": "missed, with an error in a change of 4.1% among films, against a bar of 3.5% and 19% for predicting no change", "least_change_taken_as_resolved": "7%"}, "dielectric constant κ": {"bar": "missed, with an error in a change of 37% (45% among films), against a bar of 15% and 90% for predicting no change", "least_change_taken_as_resolved": "57%"}, "Tauc gap": {"bar": "missed, with an error in a change of 23%, against a bar of 9% and 39% for predicting no change", "least_change_taken_as_resolved": "26%"}, "mean bond length": {"bar": "missed, with an error in a change of 2.7% among films, against a bar of 2% and 22% for predicting no change", "least_change_taken_as_resolved": "4%"}, "mean coordination number": {"bar": "missed, with an error in a change of 13% (15% among films), against a bar of 10% and 69% for predicting no change", "least_change_taken_as_resolved": "17%"}}}, "atoms_in_the_cell": {"Hf": 30, "O": 68, "Ti": 4}, "density_g_per_cm3": 8.962, "youngs_modulus_gpa": 144.22, "mean_coordination": 6.294, "mean_bond_length_angstrom": 2.08, "formation_energy_ev_per_atom": -3.682, "static_dielectric_constant": 23.138, "refractive_index": 2.142, "bulk_modulus_gpa": 127.845, "shear_modulus_gpa": 54.963, "electronic_dielectric_constant": 4.441, "hse06_gap_between_levels_at_gamma_ev": 4.815, "failures": [], "structure_from_the_learned_potential": {"cubic_cell_side_angstrom": 10.738, "positions_angstrom": {"Hf": [[7.919, 1.326, 1.498], [5.763, 7.142, 5.901], [9.197, 4.316, 6.22], [5.695, 6.08, 2.834], [7.358, 6.416, 8.825], [8.799, 5.307, 2.116], [9.044, 0.974, 8.33], [8.573, 8.447, 3.289], [5.981, 8.799, 1.235], [8.73, 3.734, 9.969], [3.984, 1.35, 8.805], [3.082, 10.384, 0.862], [2.973, 8.198, 3.891], [8.536, 9.169, 10.164], [0.49, 8.283, 1.155], [2.547, 1.367, 4.097], [6.219, 3.029, 4.2], [1.993, 6.91, 6.693], [6.399, 3.523, 7.564], [10.731, 6.002, 9.611], [1.068, 9.702, 8.576], [5.483, 10.102, 4.151], [4.305, 2.671, 1.429], [3.264, 4.674, 8.815], [3.157, 5.857, 0.996], [3.544, 4.243, 5.285], [0.583, 5.75, 3.936], [9.633, 0.734, 5.133], [1.19, 1.78, 7.03], [9.413, 7.957, 6.306]], "O": [[4.751, 3.328, 8.8], [0.902, 0.689, 4.935], [10.267, 2.63, 6.108], [8.783, 5.67, 0.114], [7.356, 7.131, 2.175], [9.249, 5.351, 8.3], [1.466, 5.677, 8.31], [7.555, 10.317, 8.747], [1.312, 2.972, 3.552], [1.744, 5.149, 5.488], [6.915, 5.547, 6.94], [10.1, 6.176, 5.808], [5.177, 3.338, 5.973], [2.694, 8.255, 8.264], [2.011, 9.143, 2.286], [3.747, 5.379, 7.034], [2.337, 2.84, 8.441], [9.527, 9.428, 4.818], [2.804, 3.827, 0.205], [4.129, 2.991, 3.626], [7.257, 10.31, 0.591], [0.388, 2.01, 1.09], [7.612, 3.372, 5.592], [6.937, 7.843, 10.302], [2.278, 0.968, 10.189], [10.071, 7.044, 2.79], [6.243, 2.194, 2.083], [2.722, 2.428, 5.828], [8.432, 7.982, 8.004], [10.55, 0.138, 7.118], [4.404, 9.124, 10.617], [7.745, 7.462, 5.011], [10.122, 7.845, 10.165], [8.108, 0.549, 6.489], [9.463, 9.247, 1.518], [4.796, 10.069, 8.313], [9.654, 4.442, 4.105], [2.5, 6.295, 2.981], [4.634, 1.284, 10.712], [2.371, 0.28, 7.739], [8.744, 3.357, 1.396], [0.045, 4.103, 10.181], [8.352, 2.954, 8.002], [2.951, 1.304, 2.088], [7.113, 4.642, 3.059], [4.701, 10.036, 2.179], [4.62, 7.205, 1.51], [0.413, 8.17, 7.387], [5.643, 7.422, 7.974], [6.898, 4.531, 9.428], [7.125, 9.744, 2.984], [6.155, 1.116, 4.576], [10.053, 10.326, 9.513], [0.122, 4.753, 2.08], [6.032, 9.296, 5.971], [1.598, 9.322, 10.548], [1.306, 6.541, 0.457], [3.663, 7.628, 5.798], [3.854, 6.3, 9.867], [5.104, 5.505, 4.648], [4.717, 4.676, 1.707], [5.807, 1.474, 7.65], [0.052, 2.019, 8.825], [8.355, 1.739, 10.295], [9.2, 1.465, 3.226], [5.18, 7.928, 3.876], [3.445, 10.233, 4.453], [1.276, 7.661, 4.824]], "Ti": [[10.579, 2.97, 2.57], [1.177, 2.503, 10.265], [4.342, 8.315, 8.954], [6.405, 10.528, 7.355]]}}, "structure_relaxed_by_dft": {"cubic_cell_side_angstrom": 10.712, "positions_angstrom": {"Hf": [[7.922, 1.266, 1.505], [5.774, 7.108, 5.877], [9.119, 4.354, 6.224], [5.678, 6.06, 2.817], [7.349, 6.39, 8.811], [8.768, 5.278, 2.147], [9.025, 0.986, 8.308], [8.563, 8.457, 3.265], [5.956, 8.772, 1.225], [8.692, 3.714, 9.979], [3.983, 1.338, 8.759], [3.06, 10.343, 0.859], [2.994, 8.143, 3.849], [8.493, 9.144, 10.097], [0.46, 8.273, 1.144], [2.581, 1.373, 4.092], [6.201, 3.007, 4.205], [1.991, 6.921, 6.68], [6.369, 3.5, 7.541], [10.706, 5.973, 9.626], [1.088, 9.725, 8.542], [5.46, 10.064, 4.138], [4.318, 2.65, 1.424], [3.256, 4.676, 8.775], [3.139, 5.809, 0.997], [3.511, 4.272, 5.225], [0.582, 5.737, 3.952], [9.621, 0.759, 5.124], [1.192, 1.818, 6.988], [9.393, 7.985, 6.296]], "O": [[4.735, 3.313, 8.777], [0.911, 0.747, 4.92], [10.22, 2.66, 6.123], [8.771, 5.645, 0.137], [7.329, 7.128, 2.178], [9.226, 5.34, 8.308], [1.468, 5.703, 8.315], [7.516, 10.319, 8.71], [1.337, 3.014, 3.549], [1.702, 5.134, 5.532], [6.988, 5.499, 6.894], [10.073, 6.202, 5.824], [5.156, 3.387, 5.947], [2.708, 8.273, 8.241], [1.999, 9.08, 2.269], [3.744, 5.379, 7.002], [2.314, 2.861, 8.426], [9.513, 9.434, 4.79], [2.785, 3.803, 0.204], [4.118, 2.994, 3.595], [7.212, 10.265, 0.562], [0.405, 1.969, 1.093], [7.6, 3.289, 5.583], [6.889, 7.805, 10.274], [2.274, 0.926, 10.12], [10.051, 7.043, 2.775], [6.238, 2.13, 2.099], [2.751, 2.453, 5.815], [8.416, 7.98, 8.006], [10.533, 0.157, 7.077], [4.38, 9.091, 10.588], [7.738, 7.459, 4.997], [10.065, 7.808, 10.155], [8.09, 0.545, 6.467], [9.424, 9.274, 1.511], [4.798, 10.049, 8.289], [9.586, 4.487, 4.122], [2.534, 6.166, 3.038], [4.604, 1.265, 10.678], [2.388, 0.311, 7.677], [8.72, 3.326, 1.41], [0.039, 4.053, 10.156], [8.327, 2.949, 8.01], [2.939, 1.294, 2.078], [7.081, 4.607, 3.059], [4.669, 9.996, 2.178], [4.533, 7.203, 1.558], [0.427, 8.203, 7.348], [5.639, 7.357, 7.943], [6.864, 4.519, 9.412], [7.115, 9.77, 2.967], [6.066, 1.101, 4.653], [10.018, 10.279, 9.464], [0.104, 4.73, 2.098], [6.011, 9.251, 5.96], [1.572, 9.296, 10.516], [1.288, 6.514, 0.497], [3.668, 7.602, 5.764], [3.841, 6.28, 9.859], [5.109, 5.503, 4.633], [4.738, 4.652, 1.666], [5.779, 1.481, 7.594], [0.076, 1.974, 8.805], [8.365, 1.702, 10.281], [9.19, 1.451, 3.218], [5.2, 7.911, 3.86], [3.424, 10.194, 4.429], [1.288, 7.631, 4.793]], "Ti": [[10.581, 2.941, 2.549], [1.194, 2.483, 10.228], [4.36, 8.306, 8.919], [6.408, 10.525, 7.283]]}}, "run_times": ["melt and quench on the learned potential PET-MAD-S 1.6 (with VASP's single points, to correct its pressure), 6 runs (99 to 102 atoms): 3,977 to 16,218 s each on 4 vCPUs (AMD EPYC, Intel Xeon).", "r²SCAN+rVV10 relaxation in VASP, 6 runs (99 to 102 atoms): 552 to 2,067 s each on 16 vCPUs (AMD EPYC).", "r²SCAN response to a field in VASP, 4 runs (99 to 102 atoms): 1,567 to 1,998 s each on 16 vCPUs (AMD EPYC, Intel Xeon).", "r²SCAN+rVV10 force constants in VASP, 4 runs (99 to 102 atoms): 711 to 2,991 s each on 16 vCPUs (AMD EPYC).", "r²SCAN+rVV10 elastic constants in VASP, 6 runs (99 to 102 atoms): 1,324 to 2,723 s each on 16 vCPUs (AMD EPYC).", "HSE06 levels in VASP, 4 runs (99 to 102 atoms): 252 to 364 s each on 16 vCPUs (AMD EPYC).", "r²SCAN optical spectrum in VASP, 4 runs (99 to 102 atoms): 450 to 856 s each on 16 vCPUs (AMD EPYC, Intel Xeon)."]}